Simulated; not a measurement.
{"formula": "Ca3HfZr2N6", "space_group": "C2/m", "property": "dielectric response", "method": {"name": "r²SCAN perturbation theory, at 0 K", "program": "dft", "known_error": "In our tests against measurements, in r²SCAN, electronic permittivities over 5, in transition metals' compounds, were typically 16% too high (12 crystals), and static ones over 40 were from 6 to 130% too high, the largest worst (8, mostly measured at room temperature)."}, "notes": ["In our tests on crystals that have gaps under 1.5 eV and no Pb or Bi, the electronic permittivity was up to 40% off.", "The indices and the reflectance, at normal incidence, hold well below the gap and above the vibrations, and the polarisability is by Clausius and Mossotti's relation. A single permittivity is a mean over directions, and the single index and the reflectance follow from the mean electronic permittivity. The principal indices are listed lowest first, and the birefringence is their spread.", "Tensors have x along a and y in the plane of a and b, and a Born tensor is that of the atom at its site's listed position, with a row for each direction of the field. An element's sites are numbered in the structure's order.", "The listed frequencies are harmonic, at Γ and transverse, with each degenerate set given once. Stability away from Γ wasn't calculated.", "The values leave out spin–orbit coupling."], "caution": "Some of these results are doubtful; see the notes after them.", "structure": {"cell": {"a": 14.691, "b": 3.3, "c": 6.767, "beta": 105.31}, "sites": [["Ca", "2a", 0, 0, 0], ["Ca", "4i", 0.3335, 0, 0.6664], ["Hf", "2c", 0, 0, 0.5], ["Zr", "4i", 0.3337, 0, 0.1672], ["N", "4i", 0.1578, 0, 0.6016], ["N", "4i", 0.1744, 0, 0.0638], ["N", "4i", 0.4927, 0, 0.2718]], "relaxed_in": "r²SCAN", "starting_structure": "a calculated one from the Alexandria database"}, "values": {"static_permittivity": 71.6, "electronic_permittivity": 8.43, "ionic_permittivity": 63.1, "refractive_index": 2.9, "principal_refractive_indices": [2.704, 2.998, 2.998], "birefringence": 0.295, "reflectance_below_the_gap": 0.238, "electronic_polarisability_Å3_per_formula_unit": 26.9, "static_permittivity_tensor": [[55.7, 0, 31.4], [0, 93.2, 0], [31.4, 0, 65.8]], "electronic_permittivity_tensor": [[8.02, 0, 0.83], [0, 8.99, 0], [0.83, 0, 8.28]], "born_charges_e": [{"site": "Ca1", "mean": 2.66, "tensor": [[2.98, 0, -0.61], [0, 2.26, 0], [-0.6, 0, 2.75]]}, {"site": "Ca2", "mean": 2.67, "tensor": [[2.97, 0, -0.6], [0, 2.26, 0], [-0.61, 0, 2.79]]}, {"site": "Hf", "mean": 5.23, "tensor": [[4.51, 0, 1.43], [0, 6.17, 0], [1.43, 0, 5.02]]}, {"site": "Zr", "mean": 5.46, "tensor": [[4.74, 0, 1.45], [0, 6.45, 0], [1.46, 0, 5.18]]}, {"site": "N1", "mean": -4.03, "tensor": [[-3.81, 0, -0.41], [0, -4.32, 0], [-0.42, 0, -3.97]]}, {"site": "N2", "mean": -4.05, "tensor": [[-3.84, 0, -0.41], [0, -4.35, 0], [-0.42, 0, -3.96]]}, {"site": "N3", "mean": -4.0, "tensor": [[-3.81, 0, -0.44], [0, -4.25, 0], [-0.42, 0, -3.93]]}], "infrared_active_frequencies_cm-1": [92, 128, 133, 139, 189, 194, 244, 244, 270, 288, 305, 335, 347, 395, 433, 436, 554, 613], "permittivity_that_each_adds": [0.55, 15.4, 15.9, 0.13, 0.48, 0.0, 11.7, 11.8, 0.02, 6.04, 0.32, 0.0, 0.01, 0.83, 0.0, 0.0, 0.0, 0.0], "other_optical_frequencies_cm-1": [112, 167, 196, 210, 273, 324, 335, 351, 434, 440, 445, 445, 552, 619, 621], "highest_polar_longitudinal_frequency_cm-1": 615}, "ground_state": {"method": "r²SCAN", "program": "dft", "energy_above_hull_meV_per_atom": 1, "magnetic_order": "none"}, "notes_on_the_results": {"notes": ["The k-mesh may be coarse for the vibrations. It wasn't refined further, since a small error in their forces would change the static permittivity by under 4%.", "The least direct gap is only 1.14 eV in r²SCAN, whose gaps are usually too narrow, so the electronic permittivity and the figures that grow with it may be too large. In our tests r²SCAN's ε∞ was 7% above measurement in GaAs, but 29% in Cu₂O, whose band edge has d states.", "Of the 63.1 that the ions add to the mean permittivity, 15.9 comes from the vibration at 133 cm⁻¹ (kinetic energy 40% Zr, 35% Ca and 22% N), 15.4 from that at 128 cm⁻¹ (39% Ca, 24% N, 24% Hf and 13% Zr) and 11.8 from that at 244 cm⁻¹ (61% N and 39% Ca). The lowest vibration that adds 0.1 or more is at 92 cm⁻¹ (64% Hf and 25% Zr), and adds 0.55. The polar vibrations' mean frequency, weighted by what each adds and taken over inverse squares, is 163 cm⁻¹.", "The lowest optical vibration's kinetic energy is 64% Hf and 25% Zr, and the highest one's 100% N.", "The structure's symmetry forbids piezoelectricity.", "The remaining notes are on the crystal's structure and ground state.", "At its size, the gap in r²SCAN is typically 20 to 40% too narrow, by our tests, and can be under half the real one."]}, "run_times": {"this_property": ["r²SCAN DFPT Γ-point phonons, permittivity and Born charges with their ground state (12 atoms, 160 k-points, further k-points of its own for the field's response): 89 s on 16 vCPUs (AMD EPYC)."]}}